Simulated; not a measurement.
{"formula": "K2Fe(SO4)2·6H2O", "space_group": "P2_1/c", "property": "surface energy and band edges", "of": {"face": "(0 0 1)", "termination": "H, with half a plane of O at 0.25 Å, H at 0.83 Å, OH2 at 1.15 Å, half a plane of O at 1.55 Å and K at 1.91 Å beneath it as cut"}, "method": {"name": "r²SCAN+U (U = 2.5 eV on Fe) on a slab", "program": "dft"}, "notes": ["The cut isn't flat, but goes round some atoms.", "The cut breaks 2.7 Fe–O (2.18 Å) and 2.7 K–O (2.87 Å) bonds per nm², besides 10.6 H···O (1.69 to 1.83 Å) hydrogen bonds, for the two new faces together.", "The slab is bare and stoichiometric. A learned potential (PET-OMat) chose its cut and starting positions, from which r²SCAN+U relaxed it.", "The remaining notes are on the crystal's structure and ground state.", "In our tests on oxides, the gap in r²SCAN with a U missed measured ones by 0.5 eV on average, and was about as often too wide as too narrow.", "r²SCAN+U can choose the wrong magnetic order, or give one to a crystal that really has none."], "caution": "Some of these results are doubtful; see the notes after them.", "values": {"surface_energy_J_per_m2": null, "ionisation_energy_eV": null, "electron_affinity_eV": null}, "structure": {"cell": {"a": 6.19, "b": 12.146, "c": 8.995, "beta": 103.9}, "sites": [["K", "4e", 0.3427, 0.1579, 0.634], ["Fe", "2a", 0, 0, 0], ["H", "4e", -0.0054, 0.194, 0.8528], ["H", "4e", 0.0779, 0.6035, 0.774], ["H", "4e", 0.099, 0.1245, 0.2579], ["H", "4e", 0.3263, 0.0894, 0.2234], ["H", "4e", 0.3325, 0.6472, 0.5267], ["H", "4e", 0.3375, 0.5629, 0.3939], ["S", "4e", 0.2767, 0.6331, 0.0868], ["O", "4e", 0.0283, 0.119, 0.8246], ["O", "4e", 0.0531, 0.6691, 0.1018], ["O", "4e", 0.1761, 0.1162, 0.1755], ["O", "4e", 0.2582, 0.5736, 0.9413], ["O", "4e", 0.2986, 0.5704, 0.4932], ["O", "4e", 0.38, 0.5587, 0.2157], ["O", "4e", 0.4238, 0.7306, 0.093]], "relaxed_in": "r²SCAN+U (U = 2.5 eV on Fe)", "starting_structure": "a measured one from the Crystallography Open Database", "slab": {"atoms": 124, "thickness_A": 17.5, "surface_cell": {"a": 6.19, "b": 12.15, "gamma": 90.0}}}, "ground_state": {"method": "r²SCAN+U", "program": "dft", "energy_above_hull_meV_per_atom": 0, "magnetic_order": "ferromagnetic", "kind_of_order_is_decided_in_this_method": false}, "notes_on_the_results": {"notes": ["More than 3.5 Å below the face, neighbouring atoms move 1.3 Å against each other as the slab relaxes, so it may no longer be a piece of this crystal. So its figures are unreliable, and none is given as a value.", "In the slab, the orbitals that have a U started from the crystal's own filling. The free atoms were slightly shaken. Some or all of the outer Fe ions ended in another filling than the crystal's. The outer ions' other fillings weren't searched, and one may lie lower.", "The remaining notes are on the crystal's structure and ground state.", "The magnetic order is undecided, since the lowest states are too close to rank with confidence."], "on_the_method": {"known_error": "None applies, since it gives no value."}}, "run_times": {"this_property": ["The learned potential PET-OMat, first guess at the structure, which DFT may not use (62 atoms): 25 s on 4 vCPUs (AMD EPYC).", "The learned potential PET-OMat, screening and relaxations of candidate slabs, 5 runs: from 10 s (at most 96 atoms) to 31 min (at most 200 atoms, 13 faces) on 16 vCPUs, summing to 42 min.", "r²SCAN+U relaxation in a fixed cell, 9 runs (spin-polarised): from 87 s (62 atoms, 24 k-points, 6 steps) to 39 min (186 atoms, 4 k-points, cell with vacuum, 22 steps) on 16 vCPUs, summing to 96 min.", "r²SCAN+U relaxation in a fixed cell (310 atoms, 4 k-points, spin-polarised, cell with vacuum, 7 steps): 11 min on 32 vCPUs (AMD EPYC).", "r²SCAN+U single point, 13 runs (spin-polarised): from 24 s (62 atoms, 24 k-points) to 5.7 min (310 atoms, 4 k-points, cell with vacuum) on 16 vCPUs, summing to 22 min.", "r²SCAN+U single point with band energies, 5 runs (spin-polarised): from 15 s (62 atoms, 12 k-points, bands at 1 k-point) to 21 min (310 atoms, 4 k-points, bands at 14 k-points, cell with vacuum) on 16 vCPUs, summing to 34 min.", "HSE06 single point with band energies (62 atoms, 12 k-points, bands at 4 k-points, spin-polarised): 61 s on 32 vCPUs (AMD EPYC).", "HSE06 single point, 2 runs (spin-polarised, cell with vacuum): 40 min (62 atoms, 4 k-points) and 1.8 h (186 atoms, 1 k-point) on 16 vCPUs (AMD EPYC).", "HSE06 single point (124 atoms, 2 k-points, spin-polarised, cell with vacuum): 50 min on 32 vCPUs (AMD EPYC).", "Together these used 125 vCPU-hours.", "These runs were for 4 cuts of its faces together."]}}